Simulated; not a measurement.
{"formula": "GeOSe", "space_group": "Cc", "property": "band gap", "method": {"name": "HSE06, without phonons or spin–orbit coupling, but for the values that name the coupling", "program": "dft", "known_error": "In our tests on 150 semiconductors to which it gave 1 to 4 eV, HSE06 missed the measured gap by 0.3 eV on average, and was up to about 1 eV too narrow in ionic ones."}, "notes": ["HSE06's band edges were sought on its k-mesh, at points where the ground state's bands lie at or near their edges, and where its own levels pointed to a narrower gap. So a place that symmetry doesn't fix is usually taken from those bands, and is only rough.", "Coordinates of k are in the reciprocal axes of the conventional cell."], "values": {"band_gap_eV": 2.8, "gap_type": "indirect", "valence_top_at": "zone-boundary point k = (0, 1, 0)", "conduction_bottom_at": "Γ", "least_direct_gap_eV": 3.44, "least_direct_gap_at": "near k = (0.23, 1, −0.01)", "band_gap_with_spin_orbit_eV": 2.8}, "structure": {"cell": {"a": 7.622, "b": 8.489, "c": 5.166, "beta": 126.58}, "sites": [["Ge", "4a", 0, 0.1114, 0], ["O", "4a", 0.0759, 0.0572, 0.7496], ["Se", "4a", 0.1181, 0.3605, 0.2353]], "relaxed_in": "r²SCAN", "starting_structure": "a calculated one from the Alexandria database"}, "ground_state": {"method": "r²SCAN", "program": "dft", "energy_above_hull_meV_per_atom": 122, "band_gap_eV": 2.15, "magnetic_order": "none"}, "notes_on_the_results": {"notes": ["Spin–orbit coupling doesn't change the gap in r²SCAN on this structure, and so is taken not to change HSE06's.", "The remaining notes are on the crystal's structure and ground state.", "Another structure of this formula, one from Alexandria in space group P2_1/c, whose strongest bonds, judged by their lengths, form layers, lies 48 meV per atom below the crystal."]}, "run_times": {"this_property": ["HSE06 single point with band energies (6 atoms, 75 k-points, bands at 6 k-points): 16 s on 16 vCPUs (AMD EPYC).", "r²SCAN+SOC single point with band energies (6 atoms, 75 k-points, with a search for the band edges over many further k-points): 12 s on 16 vCPUs (AMD EPYC).", "Together these used 7.5 vCPU-minutes.", "Of these, the runs added for a study of the band edges with spin–orbit coupling (methods run: r²SCAN+SOC) used 3.2 vCPU-minutes.", "A calculation may also rest on runs that weren't added for it."]}}